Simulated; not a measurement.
{"formula": "Ba3B6O11(OH)2", "space_group": "Pc", "property": "electronic permittivity and Born charges", "method": {"name": "HSE06 perturbation theory, with the ions held, on the structure from r²SCAN", "program": "dft", "known_error": "In our tests of HSE06 on 19 crystals without moments, the electronic permittivity was typically 2% from the measured one, and at worst 35% too low, but no tested crystal was molecular or hydrogen-bonded."}, "notes": ["The indices and the reflectance, at normal incidence, hold well below the gap and above the vibrations, and the polarisability is by Clausius and Mossotti's relation. A single permittivity is a mean over directions, and the single index and the reflectance follow from the mean electronic permittivity. The principal indices are listed lowest first, and the birefringence is their spread.", "Tensors have x along a and y in the plane of a and b, and a Born tensor is that of the atom at its site's listed position, with a row for each direction of the field. An element's sites are numbered in the structure's order.", "The structure's stability wasn't tested in HSE06.", "The remaining notes are on the crystal's structure and ground state.", "The gap in r²SCAN is typically 20 to 30% too narrow, by our tests."], "values": {"electronic_permittivity": 2.75, "refractive_index": 1.66, "principal_refractive_indices": [1.65, 1.661, 1.662], "birefringence": 0.012, "reflectance_below_the_gap": 0.061, "electronic_polarisability_Å3_per_formula_unit": 24.4, "electronic_permittivity_tensor": [[2.75, 0, 0.02], [0, 2.76, 0], [0.02, 0, 2.73]], "born_charges_e": [{"site": "Ba1", "mean": 2.7, "tensor": [[2.68, 0.07, 0.09], [0.12, 2.88, -0.2], [0.15, -0.25, 2.55]]}, {"site": "Ba2", "mean": 2.66, "tensor": [[2.69, 0.02, -0.02], [-0.01, 2.56, -0.04], [-0.05, -0.17, 2.73]]}, {"site": "Ba3", "mean": 2.67, "tensor": [[2.54, 0.02, 0], [0.05, 2.62, 0.05], [-0.06, 0.13, 2.85]]}, {"site": "H1", "mean": 0.66, "tensor": [[0.54, 0.09, 0.4], [0.16, 0.46, 0.38], [0.38, 0.26, 0.96]]}, {"site": "H2", "mean": 0.57, "tensor": [[0.34, -0.12, -0.1], [-0.1, 0.62, 0.35], [-0.09, 0.35, 0.76]]}, {"site": "B1", "mean": 2.07, "tensor": [[1.98, 0.62, -0.81], [0.48, 2.05, 0.88], [-0.84, 0.96, 2.2]]}, {"site": "B2", "mean": 2.4, "tensor": [[2.6, -0.14, 0.08], [-0.16, 2.38, -0.12], [0.1, -0.11, 2.21]]}, {"site": "B3", "mean": 2.08, "tensor": [[1.97, -0.17, 0.94], [-0.12, 3.03, 0.09], [0.86, 0.04, 1.23]]}, {"site": "B4", "mean": 2.41, "tensor": [[2.63, 0.13, 0.01], [0.14, 2.34, 0.07], [0.04, 0.06, 2.25]]}, {"site": "B5", "mean": 2.43, "tensor": [[2.46, 0.04, -0.05], [0.09, 2.38, 0.06], [0.08, -0.01, 2.46]]}, {"site": "B6", "mean": 2.39, "tensor": [[2.67, -0.03, -0.11], [0.01, 2.2, -0.11], [-0.11, -0.08, 2.29]]}, {"site": "O1", "mean": -1.72, "tensor": [[-1.87, -0.06, 0.68], [-0.01, -1.34, -0.29], [0.68, -0.28, -1.96]]}, {"site": "O2", "mean": -1.83, "tensor": [[-2.37, -0.37, 0.16], [-0.35, -1.7, 0.1], [0.13, 0.09, -1.41]]}, {"site": "O3", "mean": -1.84, "tensor": [[-1.47, 0.13, -0.02], [0.14, -1.86, -0.61], [-0.02, -0.73, -2.19]]}, {"site": "O4", "mean": -1.77, "tensor": [[-1.57, -0.47, -0.09], [-0.4, -2.02, -0.42], [-0.1, -0.49, -1.71]]}, {"site": "O5", "mean": -1.78, "tensor": [[-1.72, 0.47, -0.38], [0.5, -2.19, 0.2], [-0.35, 0.19, -1.42]]}, {"site": "O6", "mean": -1.83, "tensor": [[-2.41, -0.04, -0.39], [-0.06, -1.43, 0.01], [-0.36, 0.04, -1.66]]}, {"site": "O7", "mean": -1.83, "tensor": [[-1.37, -0.18, -0.13], [-0.21, -2.51, 0.11], [-0.11, 0.09, -1.61]]}, {"site": "O8", "mean": -1.74, "tensor": [[-1.68, -0.37, -0.39], [-0.4, -2.21, -0.27], [-0.35, -0.17, -1.34]]}, {"site": "O9", "mean": -1.65, "tensor": [[-1.66, -0.38, -0.14], [-0.39, -1.89, -0.1], [-0.1, 0.05, -1.39]]}, {"site": "O10", "mean": -1.79, "tensor": [[-1.51, 0.46, -0.17], [0.41, -1.97, 0.24], [-0.22, 0.28, -1.89]]}, {"site": "O11", "mean": -1.88, "tensor": [[-2.33, 0.34, 0.25], [0.3, -1.63, -0.01], [0.23, -0.01, -1.68]]}, {"site": "O12", "mean": -1.53, "tensor": [[-1.3, 0.07, -0.29], [0.02, -1.07, -0.18], [-0.3, -0.11, -2.21]]}, {"site": "O13", "mean": -1.86, "tensor": [[-1.84, 0.03, 0.5], [0.01, -1.7, 0.21], [0.4, 0.21, -2.03]]}]}, "structure": {"cell": {"a": 6.97, "b": 7.031, "c": 11.327, "beta": 90.2}, "sites": [["Ba", "2a", 0, 0.1451, 0], ["Ba", "2a", 0.2991, 0.2489, 0.673], ["Ba", "2a", 0.6217, 0.2318, 0.2899], ["H", "2a", 0.6217, 0.0653, 0.5855], ["H", "2a", 0.8641, 0.3762, 0.8223], ["B", "2a", 0.1699, 0.2573, 0.2894], ["B", "2a", 0.3118, 0.4958, 0.9304], ["B", "2a", 0.4893, 0.185, 0.9715], ["B", "2a", 0.6519, 0.4942, 0.0293], ["B", "2a", 0.8049, 0.2598, 0.6633], ["B", "2a", 0.9773, 0.3542, 0.4713], ["O", "2a", 0.0181, 0.2283, 0.3667], ["O", "2a", 0.1398, 0.4782, 0.5], ["O", "2a", 0.2106, 0.1375, 0.2011], ["O", "2a", 0.2852, 0.4189, 0.3098], ["O", "2a", 0.346, 0.2884, 0.9129], ["O", "2a", 0.4758, 0.4167, 0.4868], ["O", "2a", 0.494, 0.0041, 0.4645], ["O", "2a", 0.6261, 0.2838, 0.0374], ["O", "2a", 0.6713, 0.0932, 0.6664], ["O", "2a", 0.702, 0.4391, 0.6474], ["O", "2a", 0.8082, 0.4692, 0.4442], ["O", "2a", 0.9079, 0.2651, 0.7778], ["O", "2a", 0.9426, 0.2223, 0.5685]], "relaxed_in": "r²SCAN", "starting_structure": "a measured one from the Crystallography Open Database"}, "ground_state": {"method": "r²SCAN", "program": "dft", "energy_above_hull_meV_per_atom": 0, "magnetic_order": "none"}, "run_times": {"this_property": ["HSE06 single point (48 atoms, 6 k-points): 1.7 min on 16 vCPUs (Intel Xeon).", "HSE06 DFPT permittivity and Born charges with their ground state (48 atoms, 6 k-points, further k-points of its own for the field's response): 78 s on 16 vCPUs (AMD EPYC).", "Together these used 47 vCPU-minutes."]}}